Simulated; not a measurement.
{"property": "formation energy and charge levels of a defect in a 2D semiconductor or insulator", "host": "monolayer phosphorene (black phosphorus)", "formula": "P", "defect": "the atoms of CN on a site of P", "symbol": "CN_P", "series": ["Groups on a site of P, in monolayer phosphorene, with what is put in changing", "Monolayers with CN on the site of an atom, with the host changing"], "method": "Plane-wave PAW DFT in our DFT code, on a free-standing monolayer that repeats only in its plane, with no symmetry and no vibrations. r²SCAN+rVV10 made 100 rough relaxations in a cell of 48 sites at one k-point, from different sites, remade bonds, random moves and net spins, and from the lowest neutral shapes among 120 relaxations in a learned potential. The search had no starts from the learned potential PET-MAD. In 3,051 other cases its starts gave a neutral form over 0.1 eV (4% of a typical gap) below the other first starts' in 1.0%, and such a form of another defect in 2.4%. That test covered only neutral states. r²SCAN+rVV10 relaxed the lowest few at each charge in the main cell of 144 sites at Γ, and HSE06, which has no dispersion here, relaxed the lowest few of those, and each charge's shape at the next. r²SCAN+rVV10 also tried HSE06's lowest. rev-vdW-DF2 relaxed only r²SCAN+rVV10's lowest, or failing that HSE06's. Each of these three functionals has its own lattice, which is held. Forces were brought under 0.025 eV/Å. The charges from −2 to +2 were tried. The screened hybrid is a single point on HSE06's structure. It is r²SCAN with a share of exact exchange that follows the sheet's calculated screening, from 7% at short range to 100% at long range. Spin–orbit coupling is only in the values that name it, which are single points with any moment along the normal. Each listed charge's lowest state in the main cell was tested by our DFT code's search for lower electronic states. A charged cell is corrected to a lone defect by our own form of the dielectric-slab correction (after Komsa and others, Phys. Rev. X 4, 031044), with r²SCAN+rVV10's static polarisabilities and the far atoms' potentials.", "lab_check_and_known_error": "This kind missed its lab check for levels, sites and ionisation energies, and passed it for the type of doping. The levels were measured by tunnelling in Mo and W dichalcogenides on substrates, while these sheets are free, and are themselves uncertain by 0.1 to 0.35 eV. With spin–orbit shifts added, HSE06's one-electron levels missed 21 measured depths by 0.30 eV on average (14% of the gap, against a mark of 10%), mostly by being shallower, and ordered 87% of clearly different pairs rightly. Its charge transition levels missed 12 by 0.29 eV (15%), the screened hybrid's by 0.27 (14%), and both ordered only 55% rightly. HSE06 had the measured type of doping in 24 of 26 cases, and the site, shape or spin in 10 of 14, some of them measured on thicker crystals, and two hosts' ionisation energies missed by 3% on average. Before doubtful measurements were set aside those were 25 of 29, 10 of 15 and, for three hosts, 6%. No formation energy was checked against a measurement. In r²SCAN+rVV10, and mostly in Mo and W dichalcogenides, a cell about twice as large moved formation energies and levels by 0.02 eV on average (under 1% of the mean energy or gap), though a shallow carrier's can move by 0.2. In that functional VASP repeated 49 formation energies to 0.02 eV on average (0.7% of their mean size), and 99 levels to under 0.01 eV (0.3% of the gap). In 59 cases from across this kind, a search with three times the starts found an HSE06 state that was over 0.1 eV lower (4% of a typical gap) at 10 of 195 charges, by up to 0.85 eV, though at none in a Mo or W dichalcogenide.", "definitions": "A defect counts as named while its guests stay near their sites and no other atom leaves its own by most of a bond. Other defects of the same atoms, such as swaps, weren't searched in full. Charge transition levels are thermodynamic, between the lowest shapes and spins found at each charge, and include the weakly screened energy of charging a sheet in vacuum. Of the band gaps, only the screened hybrid's and G₀W₀'s have that energy too, so a level just beyond another method's edge (a negative depth) can be inside a free sheet's gap. The screened hybrid's depths can be a few tenths of an eV too large, as its gap is mostly wider than G₀W₀'s and lacks spin–orbit coupling. A substrate or a dielectric would narrow the gap, and make donors and acceptors shallower. A carrier spreads over the cell if its mean weight on the outer half of the atoms is over 60% of that on all. A charge that is only such a carrier isn't counted, and a method that doesn't hold a charge has no value for its levels. A defect that is positive at mid-gap acts as a donor, and one that is negative as an acceptor, while a neutral one may still be a deep trap. There two charges are given where a level lies within 0.1 eV, and a neutral defect's spread carrier counts as given up. The screening length is 2π times the in-plane polarisability. One-electron levels are Kohn–Sham eigenvalues above that method's valence band, aligned by the far atoms with no charge correction. They're among the ten bands on either side of the last filled one, less those that spread over the cell. Without spin or spin–orbit coupling each holds two electrons. HSE06's solid reservoirs have r²SCAN+rVV10's cells, which are scaled to its own minimum unless they hold layers, chains or molecules. In a limit that is rich in one of the host's elements, the monolayer sets the other's, and no further compound is considered. A method in which the monolayer is unstable against its elements has no such limits. Heights count from the bent sheet, and nearest atoms are in Å from the defect's middle, with z along the normal. Moments are Hirshfeld's. A small v is a vacancy.", "notes": ["In r²SCAN+rVV10 the level to the charge +2 lies well inside the valence band, and isn't listed.", "At the charge +1, r²SCAN+rVV10 didn't hold a further hole at the defect.", "In HSE06 the level to the charge -2 lies well inside the conduction band, and isn't listed."], "host_values": {"lattice_constants_Å": {"HSE06": [3.284, 4.583], "r²SCAN+rVV10": [3.288, 4.587], "rev-vdW-DF2": [3.309, 4.541]}, "bonds_in_HSE06_Å": {"P–P": [2.2, 2.23]}, "band_gap_eV": {"HSE06": 1.6, "screened hybrid": 2.15, "r²SCAN+rVV10": 1.03, "rev-vdW-DF2": 0.78, "r²SCAN+rVV10 with spin–orbit coupling": 1.03, "G₀W₀ from r²SCAN, on HSE06's structure": 2.18}, "valence_band_from_the_vacuum_eV": {"HSE06": -5.46, "screened hybrid": -5.76, "r²SCAN+rVV10": -5.2, "rev-vdW-DF2": -5.16, "r²SCAN+rVV10 with spin–orbit coupling": -5.2}, "static_screening_length_in_r²SCAN+rVV10_Å": 32.4}, "formation_energy_when_neutral_eV": {"from graphite, N₂ gas and black P": {"HSE06": 2.29, "r²SCAN+rVV10": 2.08, "rev-vdW-DF2": 1.95}, "with P from the monolayer itself": {"HSE06": 2.3, "r²SCAN+rVV10": 2.17, "rev-vdW-DF2": 2.06}}, "charge_with_the_Fermi_level_at_mid_gap": {"HSE06": "0", "screened hybrid": "0", "r²SCAN+rVV10": "0", "rev-vdW-DF2": "0"}, "charges_stable_within_the_gap": {"HSE06": [0], "screened hybrid": [0, -1]}, "charge_transition_levels": [{"transition": "(0/-1)", "caution": "Some of these results are doubtful; see the notes after them.", "from_the_vacuum_eV": {"HSE06": -3.68, "screened hybrid": -3.79, "r²SCAN+rVV10": -3.92, "r²SCAN+rVV10 with spin–orbit coupling": -3.92}, "above_the_valence_band_eV": {"HSE06": 1.78, "screened hybrid": 1.97, "r²SCAN+rVV10": 1.28, "r²SCAN+rVV10 with spin–orbit coupling": 1.28}, "below_the_conduction_band_eV": {"HSE06": -0.18, "screened hybrid": 0.19, "r²SCAN+rVV10": -0.25, "r²SCAN+rVV10 with spin–orbit coupling": -0.25}, "notes_on_the_results": {"caution": ["The defect overlaps its images, so this value depends on the cell's size. In r²SCAN+rVV10 it moves by +0.15 eV from Γ to the zone's boundary."]}}], "agreement_of_the_methods": "HSE06, r²SCAN+rVV10 and rev-vdW-DF2 agree on the sign of the formation energy from the elements, and span 0.34 eV, or 15% of the largest. HSE06, screened hybrid, r²SCAN+rVV10 and rev-vdW-DF2 agree on its charge at mid-gap. From the vacuum, the 3 functionals' (0/-1) levels span 0.24 eV, or 15% of HSE06's gap.", "states": [{"charge": 0, "method": "HSE06", "net_spin_μB": 0, "structure": "One C lies 0.40 Å inwards and 0.72 Å sideways from a site of P, with 1 N at 1.25 Å and 2 P at 1.88 Å. From it, that site's other neighbours are 1 P at 2.81 Å. One N lies 1.11 Å inwards and 0.34 Å sideways from a site of P, with 1 C at 1.25 Å and 1 P at 1.61 Å. The sheet bends by 0.3 Å across the cell.", "Bader_charges_e": ["C -0.09", "N -1.74"], "one_electron_levels_in_the_gap_eV": {"HSE06": ["1.52: empty, 88% on P, 7% on C, 5% on N"], "r²SCAN+rVV10 with spin–orbit coupling": ["0.95 (×2): empty"]}, "nearest_atoms": ["C -0.08 0.50 0.39", "N 0.08 -0.50 -0.35", "P -0.12 -1.47 -1.62", "P -1.69 1.34 0.82", "P 1.48 1.43 0.89", "P 1.53 2.26 -1.20", "P -1.75 2.22 -1.24", "P 1.62 -2.82 -1.43", "P 2.98 -0.22 0.74", "P -3.24 -0.26 0.71", "P -1.87 -2.79 -1.39", "P 3.06 -1.12 -1.34", "P 1.50 -3.38 0.72"]}, {"charge": -1, "method": "HSE06", "net_spin_μB": 1, "structure": "One C lies 0.23 Å inwards and 0.70 Å sideways from a site of P, with 1 N at 1.30 Å and 2 P at 1.83 Å. From it, that site's other neighbours are 1 P at 2.77 Å. One N lies 0.86 Å inwards and 0.50 Å sideways from a site of P, with 1 C at 1.30 Å and 1 P at 1.62 Å. The sheet bends by 0.2 Å across the cell.", "largest_moments_μB": ["C 0.20", "N 0.15", "P 0.07", "P 0.06", "P 0.06", "P 0.05"], "Bader_charges_e": ["C -0.49", "N -1.70"], "one_electron_levels_in_the_gap_eV": {"HSE06": ["1.18: up, filled, 68% on P, 19% on C, 13% on N"], "r²SCAN+rVV10 with spin–orbit coupling": ["0.90: filled"]}, "charge_correction_eV": 0.6, "nearest_atoms": ["C -0.13 0.55 0.70", "N 0.13 -0.55 0.03", "P -0.17 -1.28 -1.39", "P -1.70 1.42 0.95", "P 1.36 1.54 1.07", "P 1.52 -2.69 -1.33", "P 2.88 -0.12 0.92", "P 1.46 2.28 -1.05", "P -1.81 2.26 -1.14", "P -3.29 -0.16 0.88", "P 2.97 -1.01 -1.17", "P 1.43 -3.29 0.81", "P -1.91 -2.66 -1.26"]}], "lowest_neutral_shapes_of_the_search": [{"method": "r²SCAN+rVV10, roughly, in the small cell", "above_the_lowest_eV": 0.0, "net_spin_μB": 0, "structure": "One C lies 0.35 Å inwards and 0.75 Å sideways from a site of P, with 1 N at 1.26 Å and 2 P at 1.88 Å. From it, that site's other neighbours are 1 P at 2.81 Å. One N lies 1.05 Å inwards and 0.37 Å sideways from a site of P, with 1 C at 1.26 Å and 1 P at 1.62 Å."}, {"method": "r²SCAN+rVV10, roughly, in the small cell", "above_the_lowest_eV": 0.01, "net_spin_μB": 0, "structure": "One C lies 0.33 Å inwards and 0.75 Å sideways from a site of P, with 1 N at 1.26 Å and 2 P at 1.88 Å. From it, that site's other neighbours are 1 P at 2.82 Å. One N lies 1.02 Å inwards and 0.27 Å sideways from a site of P, with 1 C at 1.26 Å and 1 P at 1.61 Å."}, {"method": "r²SCAN+rVV10, roughly, in the small cell", "above_the_lowest_eV": 0.2, "net_spin_μB": 0, "structure": "One C lies 0.73 Å inwards and 0.25 Å sideways from a site of P, with 1 N at 1.27 Å and 2 P at 1.84 and 1.86 Å. From it, that site's other neighbours are 1 P at 2.73 Å. One N lies 0.32 Å inwards and 0.94 Å sideways from a site of P, with 1 C at 1.27 Å and 1 P at 1.70 Å. The sheet bends by 0.2 Å across the cell."}, {"method": "r²SCAN+rVV10, roughly, in the small cell", "above_the_lowest_eV": 0.64, "net_spin_μB": 0, "structure": "One P lies 0.26 Å outwards and 0.92 Å sideways from a site of P, with 1 C at 1.87 Å and 2 P at 2.19 and 2.29 Å. From it, that site's other neighbours are 1 P at 3.05 Å. One C lies 1.55 Å inwards and 0.21 Å sideways from a site of P, with 1 N at 1.27 Å and 2 P at 1.84 and 1.87 Å. From it, that site's other neighbours are 2 P at 2.67 and 2.94 Å. One N lies 0.58 Å inwards and 0.81 Å sideways from a site of P, with 1 C at 1.27 Å and 1 P at 1.70 Å. Those two sites are 3.52 Å apart. Of the host's atoms, these have drawn together: P–P from 3.51 to 2.24 Å. The sheet bends by 0.3 Å across the cell."}], "run_times": ["r²SCAN+rVV10 single point in our DFT code (48 atoms): 12 s on 4 vCPUs (AMD EPYC).", "r²SCAN+rVV10 rough relaxations of the search, up to eight in turn, in our DFT code, 17 runs (49 atoms): 89 to 1,007 s each on 4 vCPUs (AMD EPYC 9755).", "relaxations with a learned potential, and not DFT (49 atoms): 3 s on one shared H100.", "r²SCAN+rVV10 single point in our DFT code, 5 runs (144 to 145 atoms): 41 to 238 s each on 16 vCPUs (AMD EPYC, AMD EPYC 9755, Intel Xeon 6975P-C).", "r²SCAN+rVV10 relaxation in our DFT code, 15 runs (145 atoms): 234 to 603 s each on 16 vCPUs (AMD EPYC 9755, Intel Xeon 6975P-C).", "HSE06 single point in our DFT code (144 atoms): 12 s on one H200.", "HSE06 relaxation in our DFT code, 6 runs (145 atoms): 18 to 47 s each on one H100.", "HSE06 search for a lower electronic state in our DFT code, 4 runs (145 atoms): 38 to 84 s each on one H100.", "r²SCAN+rVV10 search for a lower electronic state in our DFT code, 2 runs (145 atoms): 339 to 427 s each on 16 vCPUs (AMD EPYC 9755).", "screened hybrid single point in our DFT code (144 atoms): 36 s on one H200.", "screened hybrid single point with a search for a lower electronic state in our DFT code, 3 runs (145 atoms): 53 to 158 s each on one H100.", "rev-vdW-DF2 single point in our DFT code (144 atoms): 42 s on 16 vCPUs (AMD EPYC).", "rev-vdW-DF2 relaxation with a search for a lower electronic state in our DFT code, 3 runs (145 atoms): 254 to 555 s each on 16 vCPUs (AMD EPYC 9755).", "r²SCAN+rVV10 spin–orbit single point in our DFT code (144 atoms): 17 s on one H200.", "r²SCAN+rVV10 spin–orbit single point with a search for a lower electronic state in our DFT code, 3 runs (145 atoms): 12 to 34 s each on one H100.", "r²SCAN+rVV10 search for a lower electronic state in our DFT code, in which at least one calculation stopped for want of memory (145 atoms): 361 s on 16 vCPUs (Intel Xeon Platinum 8488C).", "r²SCAN+rVV10 search for a lower electronic state in our DFT code (145 atoms): 26 s on one H100."]}